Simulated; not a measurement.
{"formula": "InGaN2", "space_group": "I-42d", "property": "orbital make-up of the electronic states", "method": {"name": "r²SCAN, with Löwdin's projections of the states", "program": "our DFT code", "known_error": "In our tests on 61 crystals, our DFT code and VASP agreed within 0.05 eV on a centre and 1 point on a share nine times in ten, but another choice of orbitals often changes a share by 10 to 60% of itself, and typically moves a centre by 0.1 eV, or by 0.3 for an early metal's d and 0.7 for a metal's p."}, "notes": ["Our DFT code projects the states on free atoms' orbitals, made orthogonal by Löwdin's method, and our own script averages over energy, so counts and shares are approximate.", "A shell's centre is the mean energy of the middle 80% of its filled states, over all its element's atoms, and its marks are the means around their 10% and 90% points. Its count includes its share of the bonds, so a formally empty shell has one too.", "What a shell has below the lowest energy that is counted, as in the 2s bands of N, O and F, is left out, so its count can be short.", "Energies are from the valence-band top, and states are counted down to −12 eV, or −17 for In 5s and Ga 4s. A shell may have gaps between its marks, so its centre is a mean and needn't be a level. Weight in a distant band can pull a mark far out, and the centre too.", "The shares of the highest filled and the lowest empty state are means over any states that are degenerate with them. Those within 0.3 eV can differ, since a flatter band nearby can outweigh that state.", "These states are calculated without spin–orbit coupling, which would split In 5p."], "caution": "Some of these results are doubtful; see the notes after them.", "values": {"filled_shells": {"In 5s": {"electrons_per_atom": 0.8, "centre_eV": -5.6, "lower_mark_eV": -14.3, "upper_mark_eV": -2.5}, "In 5p": {"electrons_per_atom": 1.0, "centre_eV": -2.98, "lower_mark_eV": -8.1, "upper_mark_eV": -1.0}, "Ga 4s": {"electrons_per_atom": 0.8, "centre_eV": -7.32, "lower_mark_eV": -15.6, "upper_mark_eV": -3.3}, "Ga 4p": {"electrons_per_atom": 1.0, "centre_eV": -3.48, "lower_mark_eV": -9.1, "upper_mark_eV": -1.4}, "N 2p": {"electrons_per_atom": 4.2, "centre_eV": -2.53, "lower_mark_eV": -5.5, "upper_mark_eV": -0.7}}, "shares_within_0.3_eV_of_the_valence_band_top_percent": {"N 2p": 91, "In 5p": 3, "Ga 4p": 1, "the rest": 5}, "shares_within_0.3_eV_of_the_conduction_band_bottom_percent": {"In 5s": 30, "Ga 4s": 17, "N 2p": 15, "In 5p": 2, "Ga 4p": 1, "the rest": 36}, "shares_of_the_highest_filled_state_percent": {"N 2p": 94, "In 5p": 1, "the rest": 5}, "shares_of_the_lowest_empty_state_percent": {"In 5s": 36, "Ga 4s": 21, "N 2p": 3, "the rest": 41}}, "structure": {"cell": {"a": 4.77, "c": 9.366}, "sites": [["In", "4a", 0, 0, 0], ["Ga", "4b", 0, 0, 0.5], ["N", "8d", 0.2862, 0.25, 0.125]], "relaxed_in": "r²SCAN", "starting_structure": "a calculated one from the Alexandria database"}, "ground_state": {"method": "r²SCAN", "program": "our DFT code", "energy_above_hull_meV_per_atom": 33, "magnetic_order": "none"}, "notes_on_the_results": {"notes": ["At the conduction-band bottom the band is so light that few k-points lie near it, so the shares within 0.3 eV of it may be off by 10 points.", "The rest of the states lies in shells that aren't named, such as most elements' outer s, or in no orbital, as between the atoms. At the lowest empty state it is so large that the named shells are a poor description.", "The remaining notes are on the crystal's structure and ground state.", "At its size, the gap in r²SCAN is typically 20 to 40% too narrow, by our tests, and can be under half the real one."]}, "run_times": {"this_property": ["Our DFT code, r²SCAN single point with density of states (8 atoms, 7×7×7 k-mesh, 13×13×13 k-mesh for the density of states): 16 s on 16 vCPUs (AMD EPYC)."]}}